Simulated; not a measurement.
{"formula": "CaLa3Co8P8", "space_group": "P4/mmm", "property": "relaxed structure and formation energy", "method": {"name": "r²SCAN", "program": "dft", "known_error": "On magnetic metals in our tests, it missed measured formation enthalpies by 0.08 eV per atom and volumes by 2% on average. Its competing phases and elements may have used any of our builds. Put on one zero, their energies agreed within 0.13 meV per atom in nine of ten, but about one magnetic run in fifty ended in another state."}, "notes": ["A learned potential took the relaxation's first steps, and DFT finished it. No distortion of lower symmetry was looked for, except any that an order of spins or orbitals brings, so the crystal may be unstable against one.", "The hull is built from a list of measured and predicted phases of these elements, in the same method. Most of those were relaxed by a learned potential and then loosely by DFT, which in a few left the potential's cell as it was.", "In our tests the cohesive energies of 22 transition metals missed by 0.4 eV per atom on average, and a compound carries its elements' errors in proportion.", "The states at the Fermi level are averaged over about 0.1 eV.", "A label such as La1 counts that element's sites, in the structure's order.", "Our list of phases has no other structure of this formula, so none was compared.", "r²SCAN puts the magnetic metals Cr, Fe and Co too low in energy beside many of their compounds, so one that has been made can seem unstable, most of all where that element is among its competing phases. In our tests, the formation energies of CoSb, Co₂P, Zr₂Co, HfCo₂, FeGe, FeSi and Cr₃Si lay about 0.1 to 0.2 eV per atom above measured ones, but those of Pt's alloys with Cr or Fe (CrPt₃, FePt, FePt₃ and Fe₃Pt) lay about as far below.", "r²SCAN can give a metal moments that are too large, or that the real one lacks, and can choose the wrong order."], "caution": "Some of these results are doubtful; see the notes after them.", "values": {"formation_energy_eV_per_atom": -0.971, "energy_above_hull_meV_per_atom": 0, "cohesive_energy_eV_per_atom": 4.91, "band_gap_eV": 0.0, "states_at_fermi_level_per_eV_per_atom": 0.53, "unenhanced_sommerfeld_coefficient_mJ_per_K2_per_mol_of_atoms": 1.24, "density_g_per_cm3": 6.31, "volume_Å3_per_atom": 15.48, "magnetic_order": "ferrimagnetic", "kind_of_order_is_decided_in_this_method": false, "net_moment_μB_per_formula_unit": 2.71, "dimensions_of_bonding": 3, "is_polar": false, "nearest_neighbours_Å": {"Co–P": 2.2, "Ca–P": 2.99, "La–P": 3.15}, "neighbours": {"Ca": "8 P at 2.99 Å [distorted CaP₈ cube; 2 more P at 3.50 Å]", "La1 and La2": "8 P at 3.15 to 3.16 Å, 8 Co at 3.33 to 3.35 Å and 4 La at 3.82 Å [LaP₈ cube; 2 more P at 3.83 to 3.86 Å]", "Co1": "4 P at 2.20 Å, 4 Co at 2.70 Å, 2 Ca at 3.07 Å and 2 La at 3.35 Å [CoP₄ tetrahedron, angles 105 to 120°]", "Co2": "4 P at 2.20 Å, 4 Co at 2.70 Å and 4 La (2 at 3.33 and 2 at 3.34 Å) [CoP₄ tetrahedron, angles 104 to 120°]", "P1, P2 and P4": "4 Co at 2.20 Å and 4 La at 3.15 to 3.16 Å", "P3": "4 Co at 2.20 Å, 1 P at 2.59 Å and 4 Ca at 2.99 Å"}, "shortest_distances_of_other_pairs_Å": {"Ca–Ca": 3.82}, "lowest_mixture_of_other_formulas": [{"formula": "LaCo2P2", "space_group": "I4/mmm", "share_of_atoms": 0.667, "formation_energy_eV_per_atom": -1.01, "structure_is_from": "the Materials Project"}, {"formula": "Ca3LaCo8P8", "space_group": "P4/mmm", "share_of_atoms": 0.333, "formation_energy_eV_per_atom": -0.895, "structure_is_by_analogy": true}], "energy_above_that_mixture_meV_per_atom": 0}, "structure": {"cell": {"a": 3.818, "c": 21.24}, "sites": [["Ca", "1a", 0, 0, 0], ["La", "1b", 0, 0, 0.5], ["La", "2h", 0.5, 0.5, 0.2427], ["Co", "4i", 0, 0.5, 0.113], ["Co", "4i", 0, 0.5, 0.3711], ["P", "2g", 0, 0, 0.1649], ["P", "2g", 0, 0, 0.3192], ["P", "2h", 0.5, 0.5, 0.0611], ["P", "2h", 0.5, 0.5, 0.4228]], "relaxed_in": "r²SCAN", "before_relaxation": {"source": "a guess, made by putting other elements into another crystal's structure, and relaxing or resizing it with learned potentials", "space_group": "P4/mmm", "cell": {"a": 3.804, "c": 21.405}, "sites": [["Ca", "1a", 0, 0, 0], ["La", "1b", 0, 0, 0.5], ["La", "2h", 0.5, 0.5, 0.242], ["Co", "4i", 0, 0.5, 0.113], ["Co", "4i", 0, 0.5, 0.371], ["P", "2g", 0, 0, 0.1652], ["P", "2g", 0, 0, 0.3193], ["P", "2h", 0.5, 0.5, 0.0616], ["P", "2h", 0.5, 0.5, 0.4228]]}}, "notes_on_the_results": {"notes": ["Through its 8 P, Ca shares faces with 4 Ca, edges with 4 Ca and 8 Co, and corners with 16 Co. Through its 8 P, each La shares faces with 4 La, edges with 4 La and 8 Co, and corners with 16 Co. Through its 4 P, Co1 shares edges with 2 Ca, 2 La and 4 Co, and corners with 4 Ca, 4 La and 4 Co (Co–P–Co 120°). Through its 4 P, Co2 shares edges with 4 La and 4 Co, and corners with 8 La and 4 Co (Co–P–Co 120°).", "The formation energy is relative to fcc Ca, double hcp La, ferromagnetic fcc Co (lower in r²SCAN than its usual form) and black P (measured enthalpies usually start from red P or else from white P, which lies higher).", "The relaxed crystal is itself among the listed phases, one built by analogy with a form of La₃PrCo₈P₈.", "The magnetic order is undecided, since the lowest states are too close to rank with confidence."]}, "run_times": {"relaxation_and_ground_state": ["The learned potential PET-OMat, first guess at the structure, which DFT may not use (20 atoms): 8 s on 4 vCPUs (AMD EPYC).", "r²SCAN single point, 2 runs (20 atoms): 17 s (144 k-points, light settings) and 21 s (36 k-points, spin-polarised) on 4 vCPUs (AMD EPYC).", "r²SCAN single point, 58 runs (spin-polarised): from 10 s (20 atoms, 144 k-points, light settings) to 74 s (40 atoms, 196 k-points) on 16 vCPUs (AMD EPYC), summing to 29 min.", "r²SCAN relaxation, 3 runs (spin-polarised, 6 steps): from 25 s (20 atoms, 128 k-points) to 66 s (40 atoms, 64 k-points) on 16 vCPUs (AMD EPYC), summing to 2.2 min.", "r²SCAN single point, 8 runs (spin-polarised, light settings): from 48 s to 8.2 min (both of those: 20 atoms, 144 k-points) on 16 vCPUs (AMD EPYC), summing to 35 min.", "r²SCAN single point with band energies (20 atoms, 392 k-points, bands at 96 k-points, spin-polarised): 76 s on 16 vCPUs (AMD EPYC).", "Together these used 18 vCPU-hours."]}}